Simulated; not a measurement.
{"formula": "Hf4In2BN", "space_group": "P-3m1", "property": "Bader charges", "method": {"name": "r²SCAN, with Bader's analysis of the density", "program": "our DFT code", "known_error": "In our tests on over 100 crystals, our DFT code's and VASP's mean charges of an element differed by 0.01 e in the median, and by about 0.3 e at most, in perchlorates, where our DFT code's match a calculation with all the electrons."}, "notes": ["A Bader charge is not an oxidation state: in a salt it's usually smaller, and in an alloy it also counts how the atoms share the space.", "Our own script averages the atoms' charges, and gives any maximum of the density on a bond between two like atoms of a non-metal or metalloid to those atoms.", "Electrons between the atoms, as in an electride, count as an atom's unless the density has a maximum there.", "The values leave out spin–orbit coupling."], "structure": {"cell": {"a": 3.345, "c": 14.732}, "sites": [["Hf", "2d", "1/3", "2/3", 0.0861], ["Hf", "2d", "1/3", "2/3", 0.4198], ["In", "2d", "1/3", "2/3", 0.7448], ["B", "1a", 0, 0, 0], ["N", "1b", 0, 0, 0.5]], "relaxed_in": "r²SCAN", "starting_structure": "a calculated one from the Open Quantum Materials Database"}, "values": {"mean_charges_e": {"Hf": 1.52, "In": -0.91, "B": -2.19, "N": -2.05}, "mean_basin_volumes_Å3": {"Hf": 14.8, "In": 27.7, "B": 15.4, "N": 12.6}}, "ground_state": {"method": "r²SCAN", "program": "our DFT code", "energy_above_hull_meV_per_atom": 35, "magnetic_order": "none"}, "run_times": {"this_property": ["Our DFT code, r²SCAN single point with Bader charges (8 atoms, 900 k-points): 32 s on 4 vCPUs (AMD EPYC)."]}}